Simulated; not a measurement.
{"formula": "Cu2MoS4", "space_group": "I-42m", "property": "Bader charges", "method": {"name": "r²SCAN+rVV10, with Bader's analysis of the density", "program": "our DFT code", "known_error": "In our tests on over 100 crystals, our DFT code's and VASP's mean charges of an element differed by 0.01 e in the median, and by about 0.3 e at most, in perchlorates, where our DFT code's match a calculation with all the electrons."}, "notes": ["A Bader charge is not an oxidation state: in a salt it's usually smaller, and in an alloy it also counts how the atoms share the space.", "Our own script averages the atoms' charges, and gives any maximum of the density on a bond between two like atoms of a non-metal or metalloid to those atoms.", "The remaining notes are on the crystal's structure and ground state.", "r²SCAN+rVV10 puts Cu's and Ag's filled d levels too high, so such a compound's gap is typically 0.6 to 1.1 eV too narrow, and can close."], "values": {"mean_charges_e": {"Cu": 0.53, "Mo": 1.47, "S": -0.63}, "mean_basin_volumes_Å3": {"Cu": 13.2, "Mo": 13.5, "S": 26.3}}, "structure": {"cell": {"a": 5.367, "c": 10.085}, "sites": [["Cu", "4c", 0, 0.5, 0], ["Mo", "2a", 0, 0, 0], ["S", "8i", 0.24, 0.24, 0.1277]], "relaxed_in": "r²SCAN+rVV10", "starting_structure": "a calculated one, made by putting other elements into a structure from the Materials Project or the Crystallography Open Database and relaxing it with the learned potential PET-OMat"}, "ground_state": {"method": "r²SCAN+rVV10", "program": "our DFT code", "energy_above_hull_meV_per_atom": 69, "magnetic_order": "none"}, "run_times": {"this_property": ["Our DFT code, r²SCAN+rVV10 single point with Bader charges (7 atoms, 245 k-points): 18 s on 4 vCPUs (AMD EPYC)."]}}